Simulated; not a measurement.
{"formula": "Ge8Te7Se", "space_group": "R3m", "property": "point defect", "of": {"defect": "Ge vacancy", "site": ["Ge", "9b", 0.1585, 0.8415, 0.8318]}, "method": {"name": "r²SCAN+rVV10 supercell at one k-point, searched from several starting structures in PBEsol, corrected for its size, and set against HSE06's band edges, with the energies from a larger supercell of 128 atoms at four k-points", "program": "VASP 6.6.1, with our DFT code for the band edges and the permittivity, and pydefect 0.10.1 for the correction", "known_error": "This sort of defect wasn't checked systematically, but donors' levels deeper than 0.1 eV were 0.4 eV from measured ones on average, and anion vacancies' 0.6 eV; formation energies were 0.5 eV off for Schottky and Frenkel pairs, nearly all in halides, and a like calculation of neutral oxygen vacancies was 0.8 eV off; those tests had no larger supercell."}, "notes": ["At a charge of 0 or above, the vacancy's holes can bond the anions around it in many ways. So further starting structures brought those anions together, or moved one towards the empty site. The most promising new structures, if any, were also relaxed in r²SCAN+rVV10, and count where it finds them clearly lower. A still lower one isn't ruled out."], "caution": "Some of these results are doubtful; see the notes after them.", "values": {"host_band_gap_eV": 0.62, "stable_charges": [0, -1, -2], "transition_levels": [{"charges": "0/-1", "above_valence_band_eV": 0.0, "below_conduction_band_eV": 0.62, "kind": "shallow acceptor"}, {"charges": "-1/-2", "above_valence_band_eV": 0.0, "below_conduction_band_eV": 0.62, "kind": "shallow acceptor"}], "formation_energy_with_fermi_level_at_valence_band_top_eV": {"0": 0.05, "-1": 0.05, "-2": 0.05}, "formation_energy_with_fermi_level_in_mid_gap_eV": -0.57, "growth_for_these_energies": {"favours_the_defect": "most", "chemical_potentials_from_elements_at_0_K_eV": {"Ge": -0.07}, "in_equilibrium_with": ["the phases into which the crystal would decompose, in its place", "solid GeSe from Alexandria", "solid GeSe₂ from the Materials Project"]}, "opposite_growth": {"chemical_potentials_from_elements_at_0_K_eV": {"Ge": 0.0}, "in_equilibrium_with": ["the phases into which the crystal would decompose, in its place", "elemental Ge"], "adds_to_formation_energy_eV": 0.06}}, "structure": {"cell": {"a": 8.284, "c": 21.624}, "sites": [["Ge", "3a", 0, 0, 0], ["Ge", "3a", 0, 0, 0.4993], ["Ge", "9b", 0.1585, 0.8415, 0.8318], ["Ge", "9b", 0.1654, 0.8346, 0.334], ["Te", "3a", 0, 0, 0.2663], ["Te", "9b", 0.1665, 0.8335, 0.0991], ["Te", "9b", 0.1666, 0.8334, 0.5991], ["Se", "3a", 0, 0, 0.7716]], "relaxed_in": "r²SCAN+rVV10", "starting_structure": "an ordered model of a disordered alloy, made by putting other elements into a structure from the Materials Project or the Crystallography Open Database and relaxing it with the learned potential PET-OMat"}, "ground_state": {"method": "r²SCAN+rVV10", "program": "our DFT code", "energy_above_hull_meV_per_atom": 37, "magnetic_order": "none"}, "notes_on_the_results": {"notes": ["Charges from +2 to −2 were calculated, in a supercell of 64 atoms whose images lie 12.0 Å apart. There, at one mean-value k-point, away from Γ, VASP relaxed 33 defect structures with PBEsol, and then, with r²SCAN+rVV10, the best at each charge that the defect held. A relaxation stops, often at its first step in the second functional, once it is predicted to gain under 4 meV more in the first or 8 meV in the second, and that gain is counted. One that runs out of steps may have up to 50 meV left. The size correction (after Kumagai and Oba) uses a static permittivity of 32 to 88 by axis, from our DFT code's perturbation theory with r²SCAN. That functional gives this crystal a direct gap of only 0.50 eV, so the permittivity is a rough one, from a coarse k-mesh that avoids the points of high symmetry. Of three sites it is on the one that is lowest at a charge of −2, by 0.04 and 0.05 eV in PBEsol. Its other charges were started only there, and on another site its levels may differ. Of the four sites that Ge has, only three were calculated.", "Aligned by the mean electrostatic potential, HSE06's valence-band top lies 0.08 eV below r²SCAN+rVV10's, and its conduction-band bottom 0.11 eV above r²SCAN+rVV10's, whose gap is 0.43 eV with the supercell's settings. These values leave out spin–orbit coupling, which narrows the ground state's gap by 0.08 eV. Unless it is said below, a deep level stays put while those edges move, so its depth changes by that edge's shift.", "With r²SCAN+rVV10, VASP also relaxed the states that the first supercell counted, and that come within 1 eV of being stable, in a larger supercell, of 128 atoms whose images lie 16.6 Å apart, and corrected them likewise. That changed their energies by −0.16 eV at −2. Those relaxations had one k-point, and the energies are from a last single point on a shifted 2×2×2 mesh, which is four k-points. In the first supercell the perfect crystal's atoms relaxed by 0.11 Å (root mean square) from the structure that gives its band edges, and in the larger by only 0.01 Å. So the first move is taken to be an artefact of that cell's one k-point, and those changes include undoing it. The search for the defect's site and structures, and for the charges that it holds, was made in the first cell, so a lower site or state may have been missed, and the bond lengths that are given here are rough. The results include those changes, while the structures and the energy of any state that wasn't run there are the first cell's. Counting from the valence-band top, the first cell alone gave (0/−1) shallow, under 0.01 eV from the valence-band top by a hydrogen-like model; (−1/−2) shallow, under 0.01 eV from the valence-band top by a hydrogen-like model. A still larger cell might move the formation energy by up to as much again, either way.", "The level (0/−1) is shallow: no deeper state of its hole was found by a search that began in PBEsol, and a hydrogen-like model with a calculated band mass of 0.2 free-electron masses binds it by under 0.01 eV. The level (−1/−2) is shallow: no deeper state of its hole was found by a search that began in PBEsol, and a hydrogen-like model with a calculated band mass of 0.2 free-electron masses binds it by under 0.01 eV.", "At a charge of −2, its nearest Se (at first 2.62 Å away) moves about 0.15 Å outwards, and its 4 nearest Te (at first 2.84 to 3.19 Å away) move about 0.05 Å inwards.", "These energies put the crystal 37 meV per atom above its competing phases of other formulas, so it is taken as level with them, which narrows the chemical potentials' range or fixes them.", "With the Fermi level at the valence-band top, the formation energy is 2.25 eV at a charge of +2. By these runs that charge is never stable, and in a larger cell the defect may not keep it.", "With the Fermi level less than 0.60 eV below the conduction-band bottom its energy is below zero, so it would form until it had pushed the Fermi level back.", "The remaining notes are on the crystal's structure and ground state.", "In r²SCAN+rVV10, a gap as narrow as this crystal's is often half the real one, or less."]}, "run_times": {"this_property": ["Our DFT code, r²SCAN single point (16 atoms, 3×3×3 k-mesh): 13 s on 4 vCPUs (Intel Xeon 6975P-C).", "Our DFT code, r²SCAN single point (16 atoms, 98 k-points): 8 s on 16 vCPUs (AMD EPYC).", "Our DFT code, r²SCAN single point with band energies (16 atoms, 4×4×4 k-mesh, bands at 51 k-points): 17 s on 16 vCPUs (AMD EPYC).", "Our DFT code, r²SCAN single point with band energies, 4 runs (16 atoms, 4×4×4 k-mesh): from 19 s (bands at 4 k-points) to 55 s (bands at 25 k-points) on 4 vCPUs (Intel Xeon), summing to 2.6 min.", "Our DFT code, HSE06 single point with band energies (16 atoms, 50 k-points, bands at 3 k-points): 10 min on 16 vCPUs (Intel Xeon).", "Our DFT code, r²SCAN DFPT permittivity and Born charges with their ground state (16 atoms, 25 k-points): 45 min on 4 vCPUs (Intel Xeon Platinum 8488C).", "Our DFT code, r²SCAN DFPT Γ-point phonons with their ground state (16 atoms, 25 k-points): 39 min on 16 vCPUs (Intel Xeon).", "pydefect, finite-size charge corrections, 16 runs: 2 to 3 s each on 4 vCPUs, summing to 41 s.", "Its runs, timed or not, include those on the perfect crystal, and any on an element, but not those behind its hull of competing phases."]}}